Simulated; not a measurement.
{"property": "capture of carriers at a defect's level", "host": "β-Si₃N₄", "formula": "Si3N4", "space_group": "P6_3/m", "defect": "Nb on a site of Si", "symbol": "Nb_Si", "level": "(-1/-2)", "series": ["Capture at the levels of Nb_Si in β-Si₃N₄", "Capture at the (-1/-2) level of Nb_Si in β-Si₃N₄, alone and with a neighbouring defect", "Capture at the (-1/-2) level of defects on a site of Si in β-Si₃N₄", "Capture at the (-1/-2) level of Nb on a cation's site, in several hosts"], "method": "Every value is calculated by DFT, and not measured, in our plane-wave PAW DFT code. Each is under its method's name: the screened hybrid HSE06; DD-r²SCAN, which is r²SCAN with a share of 1/ε∞ = 0.248 of unscreened exact exchange; the middle-range hybrid HISS; or plain r²SCAN, whose gap is too narrow. The cell has 168 sites, on r²SCAN's lattice, with one mean-value k-point and smooth cutoffs centred on 480 eV (HSE06 and HISS) and 510 eV (DD-r²SCAN and r²SCAN). Each charge's start came from a search of many sites, shapes and spins in r²SCAN and HSE06. HSE06 relaxed those starts. To find two states that a downhill path joins, one charge's structure is then given the other charge and relaxed. Each method relaxed both states at those spins, and followed each along the line through the minima, with closed shells kept unpolarised. Lower electronic states were searched for at both minima's structures, and not at the other points. The points take a looser SCF tolerance than the default, which moved a test's energy by under 0.2 meV. Where the carrier leaves its orbital on the defect, the difference of the two curves is extended as a straight line. Levels have Kumagai and Oba's correction (Phys. Rev. B 89, 195205), and count from that method's own band edges. The ions beyond the cell are added, as a second vibration that a point charge displaces, to the relaxation energies, Huang–Rhys factors, light, barriers and cross-sections. Cross-sections follow Alkauskas, Yan and Van de Walle (Phys. Rev. B 90, 075202), on each method's anharmonic curves. All take HSE06's electron–phonon coupling with the bands within 26 meV of the edge, uncorrected for the cell's charge, and a point charge's Sommerfeld factor at HSE06's harmonic mean mass. That analysis is by our own code. There is no spin–orbit coupling, dispersion term, vibrational entropy or narrowing of the gap by vibrations.", "lab_check": {"result": "This kind missed most of the marks that were set before it was compared with measurements. Only its levels passed. The figures are HSE06's, mostly for Si, Ge and GaN, and no gate oxide or silicon nitride was checked.", "levels": "Passed in HSE06 and DD-r²SCAN, and missed in the other two. 55 of 57 were found, and missed by 0.13 eV on average (10% of the gap), and by up to 0.67. DD-r²SCAN's missed by 0.13, HISS's by 0.18 and r²SCAN's by 0.28. Differences within a host missed by 0.14 eV, which is 90% of their mean size, though those over 0.2 eV had the right sign in 93% of pairs. The only three in oxides (Ga₂O₃ and ZnO) were all about 0.4 eV too shallow (34 to 71% of their depth). HSE06's gaps of GaN and AlN are 8% too narrow, and the other hybrids' 5 to 16% too wide. Oxides' gaps may be further off.", "relaxation_energies": "Missed. 20 were too large by 0.17 eV on average (53% of the measured mean), as an offset and not a factor, and the other hybrids' were larger still. In GaN about 0.07 eV of that comes from how the measured ones are defined. Changes within a host were good to 28%, and those over 0.1 eV had the right sign in 96% of pairs. Ten phonon energies were 37% too low, largely as they leave out the ions beyond the cell.", "light": "Missed. All 16 energies were too low, by 0.45 eV on average (17%; DD-r²SCAN's missed by 12% and HISS's by 11%) and by up to 1.3 in ZnO, though changes over 0.2 eV within a host all had the right sign. Ten widths in GaN were within 11% on average, but their order was unreliable.", "cross_sections": "Missed badly. 30 of 44 got a value. The 16 that release under three times their relaxation energy were off by a median factor of 10, and by up to 10⁵. The other 14 were off by a median factor of about 6,000, and by up to 10¹⁰ or more, nearly all too low, as were all 7 at attractive centres.", "barriers": "Missed. The cross-sections' own had a value for only 11, which missed by 0.02 eV on average, or as much as their size. Of the 16 classical barriers on the curves, 8 were under 0.1 eV, and the rest were 0.12 to 2.3 eV. So a high barrier or a small cross-section here doesn't show that the real capture is slow."}, "known_error": "A random sample, of 69 levels of 25 defects, was repeated in HSE06 in a cell about twice as large, at one k-point. In gaps over 2 eV the levels moved by 0.3% of the gap on average, the relaxation energies by 1.5% of their mean and the barriers by 5% of theirs. In narrower gaps those were 1.3%, 7% and 27%, the last mostly in a few cases. Cross-sections typically moved under twofold, but at worst by over 10⁵ (in Ge). By the later, fuller set of those repeats, about one in nine distances between the minima, and one in seven Huang–Rhys factors, moved by 10% or more. Searching 26 crossings in all coordinates changed their barriers by about 20% of their mean, and lowered 5 by over 0.1 eV. In a small cell, VASP's HSE06 repeated 172 sums of the two relaxation energies to 0.3% of their mean in the wider gaps, and to 0.5% in the narrower. In one more it ended in another electronic state, and was 55% higher. A barrier that rests on an extended curve is rough. Searching 47 defects again, with three times the random moves, found a state that was over 0.1 eV lower at 5 of their 154 stable charges (3%), all in oxides.", "definitions": "Q is the mass-weighted distance along the straight line from the higher charge's minimum (x = 0) to the lower's (x = 1). A charge's relaxation energy is its energy at the other's structure above its own minimum. Its phonon energy is from the cell's curvature along Q about that minimum, and its Huang–Rhys factor counts the phonons in its relaxation. A barrier on the curves is the least classical energy at which the two states meet, with the carrier at its band's edge. Tunnelling or a crossing off the line can make a real activation energy far lower, and a repulsive centre's field adds to it. Marcus's is (released − λ)²/4λ, for the mean relaxation energy λ, where the two are within twofold. A capture is inverted if it releases more than the final charge's relaxation energy. Light's energies are vertical ones, between the level and that band's edge. They're given where they lie in the gap and both charges keep the carrier on the defect, and don't show that it glows. A width is at half height, for a Gaussian. It takes one vibration along the line for all those in the cell, and so is narrower than they would give wherever soft and stiff ones both take part. A cross-section is for direct capture by many phonons alone, into one final structure, and is the coefficient over √(3kT/m), with the density-of-states mass. It leaves out capture through excited or hydrogen-like states, other vibrations, Auger capture and light, so a real one can be far larger. The carrier is taken to be in its band, though many oxides trap holes by themselves. A host's atom between the sites, with an empty site beside it, has sometimes just swung aside by about 1 Å, with its bonds whole. A small v is a vacancy.", "band_gap_eV": {"HSE06": 5.77, "DD-r²SCAN": 6.95, "HISS": 6.62, "r²SCAN": 4.99}, "level_above_valence_band_eV": {"HSE06": 5.14, "DD-r²SCAN": 5.86, "HISS": 5.9, "r²SCAN": 4.47}, "distance_between_the_minima_u½Å": {"HSE06": 2.17, "DD-r²SCAN": 2.19, "HISS": 2.13, "r²SCAN": 2.21}, "longest_move_of_an_atom_Å": {"HSE06": 0.17, "DD-r²SCAN": 0.17, "HISS": 0.16, "r²SCAN": 0.18}, "part_of_each_relaxation_energy_from_ions_beyond_the_cell_eV": 0.21, "states": [{"charge": -1, "net_spin_μB": 2, "structure_in_HSE06": "One Nb lies 0.36 Å from a 4-fold site of Si, with 5 N at 1.96 to 2.60 Å.", "relaxation_energy_eV": {"HSE06": 1.23, "DD-r²SCAN": 1.26, "HISS": 1.24, "r²SCAN": 1.22}, "phonon_energy_meV": {"HSE06": 44, "DD-r²SCAN": 45, "HISS": 45, "r²SCAN": 44}, "Huang_Rhys_factor": {"HSE06": 25.0, "DD-r²SCAN": 25.0, "HISS": 24.0, "r²SCAN": 25.0}}, {"charge": -2, "net_spin_μB": 1, "structure_in_HSE06": "One Nb lies 0.44 Å from a 4-fold site of Si, with 5 N at 2.00 to 2.59 Å.", "relaxation_energy_eV": {"HSE06": 0.85, "DD-r²SCAN": 0.93, "HISS": 0.89, "r²SCAN": 0.85}, "phonon_energy_meV": {"HSE06": 37, "DD-r²SCAN": 38, "HISS": 38, "r²SCAN": 37}, "Huang_Rhys_factor": {"HSE06": 19.0, "DD-r²SCAN": 21.0, "HISS": 20.0, "r²SCAN": 19.0}}], "electron_capture": {"reaction": "Nb_Si(-1) + e⁻ → Nb_Si(-2)", "centre": "repulsive", "energy_released_eV": {"HSE06": 0.63, "DD-r²SCAN": 1.09, "HISS": 0.73, "r²SCAN": 0.51}, "barrier_on_the_curves_eV": {"HSE06": 0.02, "DD-r²SCAN": 0.01, "HISS": 0.01, "r²SCAN": 0.05}, "Marcus's_barrier_eV": {"HSE06": 0.04, "DD-r²SCAN": 0.0, "HISS": 0.03, "r²SCAN": 0.07}, "emitted_light_eV": {"DD-r²SCAN": 0.16}, "absorbed_light_that_frees_the_carrier_eV": {"HSE06": 1.86, "DD-r²SCAN": 2.35, "HISS": 1.97, "r²SCAN": 1.73}, "direct_multiphonon_cross_section_at_300_K_cm²": {"HSE06": 2.9e-17, "DD-r²SCAN": 3.9e-17, "HISS": 3.4e-17, "r²SCAN": 1.3e-17}, "its_range_among_the_hybrids_in_decades": 0.1, "in_HSE06": {"coupling_eV_per_u½Å": 0.051, "coupling_taken_at": "Nb_Si(-2)", "Sommerfeld_factor_at_300_K": 0.0019, "coefficient_at_300_K_cm³_per_s": 3.9e-10, "cross_section_cm²": {"150 K": 4.6e-18, "450 K": 6.2e-17}, "its_activation_energy_near_300_K_eV": 0.06}}, "hole_capture": {"reaction": "Nb_Si(-2) + h⁺ → Nb_Si(-1)", "centre": "attractive", "energy_released_eV": {"HSE06": 5.14, "DD-r²SCAN": 5.86, "HISS": 5.9, "r²SCAN": 4.47}, "barrier_rests_on_an_extended_curve_in": "HSE06 and r²SCAN", "barrier_on_the_curves_eV": {"HSE06": "over 2.5", "DD-r²SCAN": "over 2.5", "HISS": "over 2.5"}, "Marcus's_barrier_eV": {"HSE06": "over 2.5", "DD-r²SCAN": "over 2.5", "HISS": "over 2.5", "r²SCAN": "over 2.5"}, "emitted_light_eV": {"HSE06": 3.91, "DD-r²SCAN": 4.6, "HISS": 4.66, "r²SCAN": 3.26}, "its_width_at_0_K_eV": {"HSE06": 0.64, "DD-r²SCAN": 0.65, "HISS": 0.65, "r²SCAN": 0.64}, "absorbed_light_that_frees_the_carrier_eV": {"DD-r²SCAN": 6.79}, "doubts_on_the_cross_section": "In HSE06 the capture releases over three times its relaxation energy, where one vibration gives far too little, and other routes usually take over. An attractive centre often captures much faster through its hydrogen-like states.", "direct_multiphonon_cross_section_at_300_K_cm²": {"HSE06": "under 1e-24", "DD-r²SCAN": "under 1e-24", "HISS": "under 1e-24", "r²SCAN": "under 1e-24"}, "in_HSE06": {"coupling_eV_per_u½Å": 0.0062, "coupling_taken_at": "Nb_Si(-1)", "Sommerfeld_factor_at_300_K": 41.0}}, "agreement_between_methods": {"the_level_lies": {"in the gap's upper half": "HSE06, DD-r²SCAN, HISS and r²SCAN"}, "the_lower_barrier_on_the_curves_is": {"the electron's": "HSE06, DD-r²SCAN, HISS and r²SCAN"}, "the_electron's_capture_is": {"not inverted": "HSE06, HISS and r²SCAN", "inverted": "DD-r²SCAN"}, "the_hole's_capture_is": {"inverted": "HSE06, DD-r²SCAN, HISS and r²SCAN"}, "range_of_λ_among_the_hybrids_as_percent_of_its_mean": 5}, "atoms_in_HSE06": {"orbital_that_takes_the_carrier": "By Löwdin's projections at x = 0.5 and one k-point, which can make like atoms differ, it has 57% on Nb1 (mostly d), 7% on Si3 (mostly p) and 7% on Si2 (mostly p), and 2% on the half of the atoms that is furthest from the defect.", "bonds_and_near_distances_that_change_most_Å_from_-1_to_-2": ["Si2–N6 1.749 → 1.852", "N7–Si3 1.749 → 1.852", "N4–Nb1 2.127 → 2.180", "N1–Nb1 1.965 → 2.002", "Si4–N5 1.728 → 1.696", "N3–Si1 1.655 → 1.630"], "columns": "atom | place at x = 0, in Å from the defect's middle | move to x = 1, in Å | moments at x = 0 and 1, in μB | Bader charges likewise", "nearest_atoms": ["Nb1 | 0.00 0.00 0.00 | 0.10 0.05 0.00 | 1.35 0.76 | 1.89 1.61", "N1 | -0.57 -1.88 0.00 | 0.03 0.04 0.00 | 0.04 0.01 | -2.21 -2.25", "N2 | 0.59 0.82 1.75 | -0.09 0.05 0.05 | 0.07 0.04 | -2.25 -2.29", "N3 | 0.59 0.82 -1.75 | -0.09 0.05 -0.05 | 0.07 0.04 | -2.25 -2.29", "N4 | -1.92 0.91 0.00 | 0.02 0.00 0.00 | 0.05 0.03 | -2.24 -2.26", "Si1 | -0.31 0.23 -3.00 | -0.04 -0.01 -0.03 | 0.03 0.02 | 3.19 3.19", "Si2 | 1.96 1.74 1.50 | -0.06 -0.08 -0.14 | 0.05 -0.01 | 3.19 3.06", "Si3 | 1.96 1.74 -1.50 | -0.06 -0.08 0.14 | 0.05 -0.01 | 3.19 3.06", "N5 | 1.90 2.66 0.00 | 0.05 0.10 0.00 | 0.02 -0.01 | -2.40 -2.44", "N6 | 1.99 2.71 2.96 | 0.00 -0.03 -0.05 | 0.00 0.00 | -2.39 -2.37", "N7 | 1.99 2.71 -2.96 | 0.00 -0.03 0.05 | 0.00 0.00 | -2.39 -2.37", "Si4 | 1.70 4.37 0.00 | 0.02 0.06 0.00 | 0.00 0.00 | 3.18 3.18"]}, "curves_in_HSE06": {"columns": "x | Q in u½Å | the cell's energy in eV above its own minimum, of Nb_Si(-1) | of Nb_Si(-2). Brackets mark a point that the curve leaves out, as one charge's electrons are changing their state there or before it, and a dash one that wasn't obtained.", "points": ["-1.45 | -3.14 | 2.605 | –", "-1.07 | -2.33 | 1.407 | –", "-0.72 | -1.55 | 0.611 | –", "-0.36 | -0.78 | 0.151 | (1.148)", "0.00 | 0.00 | 0.000 | 0.644", "0.25 | 0.54 | 0.068 | 0.373", "0.50 | 1.08 | 0.265 | 0.172", "0.75 | 1.63 | 0.583 | 0.045", "1.00 | 2.17 | 1.022 | 0.000", "1.45 | 3.14 | 2.124 | 0.172", "1.81 | 3.94 | 3.386 | 0.638", "2.16 | 4.69 | 4.901 | 1.434", "2.51 | 5.44 | (6.704) | 2.634"]}, "host_crystal": {"primitive_cell_Å": ["0.0000 0.0000 -2.9061", "3.8027 -6.5865 0.0000", "-7.6055 0.0000 0.0000"], "supercell_matrix": [[0, 2, 1], [0, 1, -1], [-4, -1, 0]], "nearest_image_Å": 13.2, "means_over_directions_in_r²SCAN": {"optical_permittivity": 4.02, "static_permittivity": 7.75, "mean_longitudinal_optical_phonon_meV": 130}, "masses_of_one_band_and_valley_in_HSE06": {"electron": {"density_of_states": 0.71, "harmonic_mean": 0.47}, "hole": {"density_of_states": 1.0, "harmonic_mean": 0.96}}}, "run_times": ["HSE06 relaxation and search for lower electronic states in our DFT code, 3 runs (168 atoms): 25 to 37 s each on one H200.", "HSE06 in our DFT code: both charges' relaxations, the points of both curves, and the searches for lower electronic states (168 atoms): 247 s on one H200.", "HSE06 relaxation of the perfect supercell, and band edges in the primitive cell, in our DFT code (168 atoms): 27 s on one H200.", "HSE06 electron–phonon couplings with the band edges in our DFT code (168 atoms): 110 s on one H200.", "DD-r²SCAN in our DFT code: both charges' relaxations, the points of both curves, and the searches for lower electronic states (168 atoms): 293 s on one H200.", "DD-r²SCAN relaxation of the perfect supercell, and band edges in the primitive cell, in our DFT code (168 atoms): 17 s on one H200.", "HISS in our DFT code: both charges' relaxations, the points of both curves, and the searches for lower electronic states (168 atoms): 260 s on one H200.", "HISS relaxation of the perfect supercell, and band edges in the primitive cell, in our DFT code (168 atoms): 37 s on one H200.", "r²SCAN in our DFT code: both charges' relaxations, the points of both curves, and the searches for lower electronic states (168 atoms): 827 s on 32 vCPUs (AMD EPYC).", "r²SCAN relaxation of the perfect supercell, and band edges in the primitive cell, in our DFT code (168 atoms): 12 s on 32 vCPUs (AMD EPYC)."]}